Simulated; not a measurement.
{"formula": "Ba2Ta2O7", "space_group": "Imma", "property": "lattice thermal conductivity", "of": {"temperature_K": 300}, "method": {"name": "harmonic phonons by finite displacements in r²SCAN", "program": "Our DFT code for the forces and phonopy 4.13 for the interpolation, with our own scripts for the force constants and sums", "known_error": "In our tests of r²SCAN, 11 of 136 crystals with a measured structure had an imaginary mode, and in 7 crystals whose lowest mode was at 20i to 73i cm⁻¹, VASP's lay within 9 cm⁻¹ of it."}, "notes": ["Wavevectors q are in the reciprocal axes of the conventional cell. After ≡ comes the shortest equivalent one.", "The values leave out spin–orbit coupling.", "The remaining notes are on the crystal's structure and ground state.", "In a wide-gap oxide of Ti, V, Nb, Ta, Mo or W, the gap in r²SCAN is typically 0 to 15% below the measured edge of absorption, by our tests.", "With spin–orbit coupling a gap in r²SCAN is usually too narrow, so it needn't be nearer the real one than the gap without."], "caution": "Some of these results are doubtful; see the notes after them.", "structure": {"cell": {"a": 7.647, "b": 10.698, "c": 7.971}, "sites": [["Ba", "4a", 0, 0, 0], ["Ba", "4c", 0.25, 0.25, 0.25], ["Ta", "4b", 0, 0, 0.5], ["Ta", "4d", 0.25, 0.25, 0.75], ["O", "4e", 0, 0.25, 0.8358], ["O", "8h", 0, 0.0906, 0.2901], ["O", "16j", 0.1895, 0.1187, 0.5821]], "relaxed_in": "r²SCAN", "starting_structure": "a calculated one from the Materials Project"}, "values": {"conductivity_W_per_m_K": null}, "ground_state": {"method": "r²SCAN", "program": "our DFT code", "energy_above_hull_meV_per_atom": 52, "magnetic_order": "none"}, "notes_on_the_results": {"notes": ["No conductivity was calculated, since the Boltzmann equation needs every phonon to be real.", "There are imaginary modes at 3 of the 5 wavevectors that were calculated. The lowest calculated mode is 37i cm⁻¹ at the zone-boundary point q = (0, 0, 1) ≡ (0, 1, 0). It has 69% of its kinetic energy on Ta and 27% on Ba. Ta moves furthest. So the crystal would distort at 0 K, unless zero-point motion prevents it. Heat can make such a structure stable, which harmonic phonons can't show.", "The remaining notes are on the crystal's structure and ground state.", "Another structure of this formula, one from the Materials Project in space group Cmcm, lies 38 meV per atom below the crystal."]}, "run_times": {"this_property": ["Our DFT code, r²SCAN single point (22 atoms, 4×4×4 k-mesh): 26 s on 4 vCPUs (AMD EPYC).", "Our DFT code, r²SCAN single point, 93 runs: from 12 s (22 atoms, 4×4×4 k-mesh) to 51 s (44 atoms, 32 k-points) on 16 vCPUs (AMD EPYC), summing to 41 min.", "Our DFT code, r²SCAN DFPT permittivity and Born charges with their ground state (22 atoms, 3×3×3 k-mesh, further k-points of its own for the field's response): 26 s on 16 vCPUs (AMD EPYC).", "phonopy, phonon spectrum and thermal properties from given force constants (22 atoms): 22 s on 4 vCPUs (Intel Xeon).", "phonopy, phonon density of states from given force constants (22 atoms): 8 s on 4 vCPUs (Intel Xeon).", "Together these used 11 vCPU-hours."]}}